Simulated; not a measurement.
{"material": "amorphous SiO₂/largely crystalline HfO₂ with an oxide layer of 50% Al and 50% Ta, at 10.9×10¹⁴ cations/cm²", "family": "thinner and thicker dipole layers between amorphous silica and largely crystalline hafnia", "design": {"dopant": "Ta", "codopant": "Al", "share": 50, "cations": 12}, "added_cations_1e14_per_cm2": {"Al": 5.44, "Ta": 5.44}, "method": "Learned potentials made this structure. NEP89 quenched the two films, and PET-MAD relaxed them, and then, with every mass set to 25 u, melted the middle of the stack at 5000 K, held it at 3200 K for 4.5 ps, cooled it to 1400 K in 9 ps and then to 100 K, and relaxed it. r²SCAN at 500 eV (PAW, Γ point, dipole correction) then relaxed it for up to 12 steps, towards 0.12 eV/Å. Atoms tagged 0 stayed where the potentials put them, and those tagged 2 moved as one body. The undoped stacks' and crystalline oxides' values were calculated beforehand in the DFT code, with the same PAW files. A threshold shift is the vacuum step of a blank, which is the same stack with a layer of HfO₂, less this stack's. The blank's layer has as many cations as this one. What HSE06 adds to the blank is taken from a blank with eight. No cell was tested for whether bonds still join the silica to the hafnia.", "check_against_measurements": "At this dose the method failed its check. With La, Al and Y, mean shifts from the blank were 0.37 V off, where predicting no shift gives 0.29, though the three came out in the measured order. From the stack with no layer, which wasn't the check's zero, they were 0.20 V off. The measured values were interpolated or scaled from other doses, and the other elements and quantities are unchecked at this one. Measured with Al alone, in other stacks: +40 mV for each 10¹⁴/cm² (Suarez-Segovia et al., IEEE Electron Device Letters), and +0.12 V for 0.56 nm of its oxide (Zheng et al., IEEE Transactions on Electron Devices, 2022). Measured with Ta alone, in other stacks: about +0.1 V from a cap of unknown dose (Sato et al., VLSI Symposium 2008).", "limits": "There is no silicon channel, gate metal or fixed charge, and the layer was put at the interface by hand. The potentials have no explicit long-range electrostatics. PET-MAD's energies favour large dipoles more than r²SCAN's do, so it probably exaggerates differences between layers. The slab's free faces can set its gap. The melt's height is fixed by an assumed volume for each oxide, which the added thickness mostly repeats.", "note": "This is one small glass. Its step scatters from glass to glass by 0.6 to 1.2 V, depending on the layer, so only the mean of many is a prediction. A state's shares are as the DFT code divides it among the atoms, and another division would give other shares.", "zero_of_the_shifts": "The blank only adds HfO₂ to HfO₂, which should shift nothing, yet its vacuum step lies 0.41 ± 0.05 V from that of the stack with no layer, for an unknown cause. So the zero of these shifts is unsure by about that much, and those from the blank were mostly more negative than the measured ones.", "threshold_shift_of_all_cells_V": {"mean": 0.024, "standard_error": 0.073, "cells": 128, "mean_from_the_stack_with_no_layer": 0.434}, "r2SCAN": {"vacuum_step_hafnia_less_silica_eV": -2.979, "slab_gap_eV": 3.353, "highest_filled_state_shares": {"O": 0.95, "Si": 0.04, "Hf": 0.0, "Ta": 0.0, "Al": 0.01}, "lowest_empty_state_shares": {"O": 0.36, "Si": 0.0, "Hf": 0.16, "Ta": 0.47, "Al": 0.01}, "threshold_shift_V": 1.124, "largest_force_left_eV_per_angstrom": 0.088, "dopants": {"Al": {"effective_coordination_number": 4.12, "oxygen_bond_angstrom": 1.786, "share_of_its_oxygens_on_Si": 0.23, "share_of_its_oxygens_on_Hf": 0.59}, "Ta": {"effective_coordination_number": 4.72, "oxygen_bond_angstrom": 1.915, "share_of_its_oxygens_on_Si": 0.32, "share_of_its_oxygens_on_Hf": 0.5}}, "Si_O_Si_bridges": 41, "oxygens_on_one_Si": 14, "O_O_bonds": 0}, "structure_from_the_learned_potentials": {"cell_angstrom": [10.5, 10.5, 31.0], "elements": "O O Si O O Si O Si Si O O O Si O O O O O O O O O O Si O O O O O Si Si O Si Si O O O O Si O O O O Si Si O Si Si Si O O Si Si O Si O O O Si O O O Si O Si O O Si O O O Si O O Hf O O O Hf O Hf O O O O O O Hf O O Hf O O O O O Hf O Hf O Hf O Hf O Hf Hf O Hf Hf Hf O Hf O O Hf O O Hf O Hf O Hf O O O O O O O O Hf Hf O Hf O O O O Hf O Hf O O O O O Ta O O O O O O O Ta O O O Al O O O O Ta O O O O Ta Ta Ta O Al Al Al O Al Al O O", "tags": "101110010000011110111100011001100101111000100010100000101101001000011010121221211211122112111121122211222212222121212122112212211112111222211212111111111111111111111111111111111111", "positions_angstrom": [[6.954, 7.258, 11.682], [4.267, 9.809, 9.074], [1.387, 0.875, 12.098], [3.085, 5.137, 14.094], [1.032, 9.771, 12.438], [1.011, 0.326, 7.027], [6.202, 9.382, 7.154], [7.542, 0.237, 12.316], [4.406, 6.244, 7.496], [1.91, 1.123, 5.926], [3.037, 5.492, 7.886], [6.726, 3.792, 5.466], [10.164, 8.204, 6.914], [1.117, 6.368, 10.206], [9.437, 4.015, 14.109], [2.291, 1.337, 13.423], [8.812, 3.926, 11.416], [7.624, 4.59, 7.884], [2.404, 8.716, 10.485], [6.048, 10.338, 12.705], [0.129, 1.845, 12.077], [2.336, 0.768, 10.725], [8.337, 10.475, 8.145], [10.288, 6.881, 9.456], [7.386, 8.302, 9.193], [1.849, 3.924, 9.61], [8.186, 9.607, 11.346], [5.408, 3.419, 7.748], [9.9, 5.67, 8.45], [2.232, 8.715, 12.102], [6.469, 6.859, 13.179], [10.489, 1.35, 7.732], [3.357, 1.663, 6.452], [1.721, 4.99, 10.823], [8.288, 2.269, 6.813], [0.951, 4.478, 12.11], [3.245, 5.307, 11.363], [2.165, 0.139, 15.937], [7.916, 8.131, 10.725], [9.252, 4.658, 5.962], [2.946, 2.609, 7.733], [0.332, 9.541, 6.301], [3.576, 9.354, 12.758], [2.288, 4.052, 8.062], [7.985, 3.82, 6.494], [8.599, 2.178, 9.448], [7.865, 2.904, 10.689], [4.647, 9.438, 7.533], [2.73, 10.077, 9.643], [0.233, 6.815, 6.279], [1.908, 10.267, 8.251], [6.268, 4.406, 8.737], [8.918, 1.454, 8.051], [4.84, 5.424, 6.13], [1.756, 1.341, 14.936], [10.433, 8.205, 8.528], [2.228, 7.242, 12.775], [6.532, 3.718, 10.156], [7.622, 9.087, 7.808], [9.27, 7.261, 10.636], [4.16, 0.255, 6.68], [5.475, 5.844, 8.704], [8.338, 4.886, 14.879], [4.175, 7.852, 7.286], [10.364, 5.351, 6.918], [8.543, 8.26, 6.755], [1.026, 4.237, 7.061], [3.379, 6.08, 12.756], [4.883, 6.536, 12.985], [4.233, 2.712, 5.536], [7.432, 1.697, 11.678], [5.255, 3.833, 6.151], [3.424, 5.845, 19.858], [6.774, 0.728, 25.473], [6.975, 2.389, 21.44], [6.778, 4.228, 25.483], [1.523, 0.726, 25.474], [0.458, 0.588, 21.913], [2.819, 9.468, 25.105], [5.672, 0.607, 21.844], [7.325, 5.941, 21.356], [9.544, 2.476, 23.714], [8.292, 0.915, 21.682], [0.401, 7.835, 21.855], [8.404, 9.081, 16.041], [9.216, 7.728, 25.526], [6.822, 5.974, 23.522], [4.378, 4.03, 20.299], [8.193, 3.966, 21.099], [6.819, 9.478, 23.516], [1.75, 5.925, 21.347], [2.906, 0.768, 21.6], [2.996, 7.537, 21.735], [5.773, 7.804, 21.897], [6.824, 2.484, 23.52], [10.495, 2.277, 20.116], [2.26, 6.417, 18.155], [1.571, 5.972, 23.522], [2.821, 2.472, 25.108], [6.775, 7.729, 25.475], [7.199, 9.581, 21.462], [8.891, 3.749, 18.299], [8.071, 9.474, 25.1], [4.291, 9.47, 23.714], [0.157, 0.726, 24.0], [8.072, 2.474, 25.104], [4.317, 7.371, 18.171], [8.072, 5.975, 25.107], [2.82, 5.97, 25.109], [0.156, 7.725, 24.001], [3.964, 7.722, 25.532], [4.246, 0.764, 20.09], [3.969, 4.22, 25.534], [1.42, 5.457, 16.542], [5.405, 7.722, 24.004], [3.539, 9.346, 20.149], [4.294, 5.972, 23.721], [9.744, 7.892, 20.006], [1.523, 7.722, 25.477], [0.16, 4.225, 24.004], [5.726, 4.289, 21.819], [1.913, 9.384, 21.436], [9.216, 0.722, 25.525], [9.543, 9.476, 23.708], [6.064, 6.27, 19.817], [3.964, 0.717, 25.527], [1.574, 2.482, 23.521], [8.882, 9.807, 20.001], [0.385, 4.282, 21.808], [5.886, 9.76, 17.198], [4.529, 7.66, 20.359], [5.41, 4.224, 24.008], [5.508, 2.054, 17.204], [1.697, 2.481, 21.404], [2.934, 4.19, 21.711], [4.296, 2.475, 23.72], [1.57, 9.473, 23.518], [9.219, 4.223, 25.528], [5.405, 0.722, 24.002], [8.227, 7.791, 21.456], [7.691, 10.077, 18.183], [1.527, 4.225, 25.482], [6.218, 9.556, 19.713], [9.544, 5.975, 23.718], [1.06, 4.801, 19.312], [3.451, 0.366, 18.1], [9.843, 4.146, 19.797], [3.069, 2.523, 19.831], [7.482, 3.872, 15.929], [7.245, 5.61, 13.858], [9.122, 5.961, 20.122], [1.167, 7.196, 19.655], [6.089, 4.26, 18.412], [7.969, 1.175, 16.52], [4.939, 9.476, 14.002], [3.958, 5.109, 17.114], [0.136, 1.316, 14.966], [10.319, 10.423, 17.212], [5.574, 5.889, 18.03], [6.482, 6.948, 16.927], [6.473, 8.183, 14.116], [0.957, 9.941, 19.619], [8.419, 0.275, 13.721], [1.587, 10.009, 17.698], [4.216, 8.355, 15.433], [8.646, 8.03, 18.278], [7.703, 1.469, 18.956], [8.926, 6.087, 15.816], [2.77, 4.514, 15.78], [7.143, 2.908, 17.525], [9.128, 0.247, 15.444], [5.533, 2.366, 20.068], [4.701, 0.584, 16.785], [5.19, 8.182, 16.808], [8.221, 7.396, 16.649], [2.329, 2.708, 15.693], [9.757, 0.734, 20.622], [10.076, 3.513, 12.52], [4.732, 0.5, 15.052], [1.786, 8.225, 17.376]]}, "structure_after_r2SCAN": {"cell_angstrom": [10.5, 10.5, 31.0], "elements": "O O Si O O Si O Si Si O O O Si O O O O O O O O O O Si O O O O O Si Si O Si Si O O O O Si O O O O Si Si O Si Si Si O O Si Si O Si O O O Si O O O Si O Si O O Si O O O Si O O Hf O O O Hf O Hf O O O O O O Hf O O Hf O O O O O Hf O Hf O Hf O Hf O Hf Hf O Hf Hf Hf O Hf O O Hf O O Hf O Hf O Hf O O O O O O O O Hf Hf O Hf O O O O Hf O Hf O O O O O Ta O O O O O O O Ta O O O Al O O O O Ta O O O O Ta Ta Ta O Al Al Al O Al Al O O", "tags": "101110010000011110111100011001100101111000100010100000101101001000011010121221211211122112111121122211222212222121212122112212211112111222211212111111111111111111111111111111111111", "positions_angstrom": [[7.029, 7.431, 11.726], [4.267, 9.809, 9.074], [1.455, 0.976, 12.03], [3.276, 5.2, 13.978], [1.097, 9.892, 12.475], [1.011, 0.326, 7.027], [6.202, 9.382, 7.154], [7.69, 0.305, 12.239], [4.406, 6.244, 7.496], [1.91, 1.123, 5.926], [3.037, 5.492, 7.886], [6.726, 3.792, 5.466], [10.164, 8.204, 6.914], [1.14, 6.404, 10.186], [9.444, 4.017, 13.978], [2.415, 1.491, 13.295], [8.899, 4.022, 11.295], [7.624, 4.59, 7.884], [2.387, 8.767, 10.495], [6.218, 10.317, 12.643], [0.181, 1.918, 12.011], [2.376, 0.822, 10.667], [8.337, 10.475, 8.145], [10.288, 6.881, 9.456], [7.386, 8.302, 9.193], [1.893, 3.943, 9.627], [8.326, 9.712, 11.23], [5.408, 3.419, 7.748], [9.9, 5.67, 8.45], [2.274, 8.823, 12.106], [6.535, 6.976, 13.186], [10.489, 1.35, 7.732], [3.357, 1.663, 6.452], [1.788, 5.052, 10.797], [8.288, 2.269, 6.813], [1.054, 4.543, 12.111], [3.312, 5.449, 11.3], [2.288, 0.191, 15.744], [7.986, 8.21, 10.695], [9.252, 4.658, 5.962], [2.946, 2.609, 7.733], [0.332, 9.541, 6.301], [3.635, 9.488, 12.705], [2.288, 4.052, 8.062], [7.985, 3.82, 6.494], [8.599, 2.178, 9.448], [7.911, 2.973, 10.661], [4.647, 9.438, 7.533], [2.741, 10.099, 9.618], [0.233, 6.815, 6.279], [1.908, 10.267, 8.251], [6.268, 4.406, 8.737], [8.918, 1.454, 8.051], [4.84, 5.424, 6.13], [1.935, 1.474, 14.82], [10.433, 8.205, 8.528], [2.284, 7.355, 12.796], [6.544, 3.74, 10.166], [7.622, 9.087, 7.808], [9.295, 7.278, 10.648], [4.16, 0.255, 6.68], [5.475, 5.844, 8.704], [8.429, 4.96, 14.755], [4.175, 7.852, 7.286], [10.364, 5.351, 6.918], [8.543, 8.26, 6.755], [1.026, 4.237, 7.061], [3.455, 6.22, 12.688], [4.928, 6.788, 12.938], [4.233, 2.712, 5.536], [7.519, 1.804, 11.723], [5.255, 3.833, 6.151], [3.803, 5.899, 19.668], [7.182, 0.777, 25.297], [7.383, 2.407, 21.266], [7.185, 4.276, 25.307], [1.931, 0.774, 25.298], [0.848, 0.644, 21.752], [3.226, 9.517, 24.929], [6.072, 0.637, 21.676], [7.678, 6.002, 21.175], [9.952, 2.524, 23.538], [8.71, 0.951, 21.473], [0.775, 7.899, 21.687], [8.651, 9.182, 15.946], [9.624, 7.776, 25.35], [7.23, 6.023, 23.346], [4.769, 4.079, 20.11], [8.57, 4.002, 20.948], [7.227, 9.526, 23.34], [2.138, 5.972, 21.164], [3.287, 0.844, 21.418], [3.378, 7.589, 21.554], [6.156, 7.834, 21.734], [7.231, 2.533, 23.344], [10.856, 2.322, 19.936], [2.599, 6.532, 17.991], [1.979, 6.02, 23.346], [3.229, 2.52, 24.931], [7.183, 7.778, 25.299], [7.58, 9.626, 21.284], [9.157, 3.788, 18.176], [8.478, 9.523, 24.924], [4.699, 9.519, 23.538], [0.565, 0.774, 23.824], [8.479, 2.522, 24.928], [4.631, 7.47, 18.01], [8.479, 6.023, 24.931], [3.228, 6.018, 24.933], [0.564, 7.773, 23.825], [4.372, 7.77, 25.356], [4.57, 0.832, 19.886], [4.377, 4.269, 25.358], [1.72, 5.537, 16.447], [5.813, 7.771, 23.828], [3.882, 9.418, 19.98], [4.701, 6.021, 23.545], [10.081, 7.921, 19.831], [1.931, 7.77, 25.301], [0.568, 4.274, 23.828], [6.11, 4.368, 21.637], [2.276, 9.43, 21.265], [9.624, 0.771, 25.349], [9.95, 9.524, 23.532], [6.458, 6.386, 19.621], [4.372, 0.765, 25.351], [1.981, 2.53, 23.344], [9.216, 9.834, 19.815], [0.755, 4.33, 21.639], [6.171, 9.836, 17.041], [4.913, 7.747, 20.181], [5.818, 4.273, 23.832], [5.742, 2.088, 17.158], [2.072, 2.549, 21.217], [3.304, 4.241, 21.531], [4.704, 2.523, 23.544], [1.977, 9.521, 23.342], [9.627, 4.272, 25.351], [5.813, 0.771, 23.826], [8.611, 7.838, 21.304], [8.028, 10.097, 18.012], [1.934, 4.273, 25.306], [6.56, 9.522, 19.556], [9.952, 6.023, 23.542], [1.395, 4.878, 19.173], [3.674, 0.414, 17.914], [10.182, 4.184, 19.639], [3.421, 2.589, 19.629], [7.613, 4.002, 15.886], [7.257, 5.667, 13.809], [9.467, 6.004, 19.96], [1.536, 7.28, 19.508], [6.285, 4.318, 18.357], [8.182, 1.306, 16.343], [5.03, 9.557, 13.916], [4.293, 5.212, 16.921], [0.316, 1.508, 14.896], [10.491, 10.525, 17.143], [5.859, 5.964, 17.881], [6.768, 7.013, 16.777], [6.57, 8.241, 14.212], [1.236, 10.063, 19.489], [8.603, 0.326, 13.616], [1.808, 10.101, 17.515], [4.323, 8.514, 15.404], [8.968, 8.033, 18.113], [7.988, 1.49, 18.791], [9.13, 6.165, 15.591], [3.046, 4.572, 15.667], [7.379, 2.957, 17.44], [9.352, 0.368, 15.31], [5.883, 2.395, 19.956], [4.965, 0.636, 16.649], [5.496, 8.254, 16.61], [8.493, 7.469, 16.48], [2.583, 2.76, 15.623], [10.207, 0.715, 20.399], [10.146, 3.586, 12.41], [4.885, 0.619, 14.922], [2.005, 8.319, 17.233]]}, "run_times": ["melt and quench of 2 cells with the learned potential PET-MAD, 64 runs (180 atoms): 3,320 to 6,117 s each on 4 vCPUs (AMD EPYC, Intel Xeon).", "r²SCAN relaxation, 128 runs (180 atoms): 128 to 906 s each on 16 vCPUs (AMD EPYC, Intel Xeon).", "HSE06 single point, 4 runs (180 atoms): 454 to 671 s each on 16 vCPUs (AMD EPYC)."]}